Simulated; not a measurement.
{"formula": "Sc3NiC4", "space_group": "Immm", "property": "electric field gradients and quadrupole couplings", "method": {"name": "r²SCAN", "program": "our DFT code", "known_error": "In our tests on 74 crystals, 83 quadrupole couplings of various elements lay typically 10% from the measured ones, and within 25% four times in five, though small ones can be far off."}, "notes": ["The gradients are for atoms at rest. Vzz is the tensor's principal value of largest size. A coupling is the size of eQVzz/h, for the isotope's tabulated quadrupole moment Q (Stone, IAEA, INDC(NDS)-0833, 2021). A site's number counts its element's sites in the structure's order.", "The gradient at Ni is less sure than the known error says. In our repeats of gradients over 0.3 × 10²¹ V/m² that passed our other checks, our DFT code's and VASP's sizes differed by over a quarter at 17 of 48 sites of Ni and 12 of 44 of Ir, against 4% of all others."], "caution": "Some of these results are doubtful; see the notes after them.", "values": {"sites": {"Sc1": {"Vzz_1e21_V_per_m2": 2.36, "asymmetry": 0.7, "Vzz_axis": "along c", "isotope": "45Sc", "quadrupole_coupling_size_MHz": 12.5, "highest_NQR_line_MHz": 2.55}, "Sc2": {"Vzz_1e21_V_per_m2": -1.35, "asymmetry": 0.69, "Vzz_axis": "along c", "isotope": "45Sc", "quadrupole_coupling_size_MHz": 7.18, "highest_NQR_line_MHz": 1.46}, "Ni": {"Vzz_1e21_V_per_m2": -4.47, "asymmetry": 0.43, "isotope": "61Ni", "quadrupole_coupling_size_MHz": 17.5, "highest_NQR_line_MHz": 9.02}, "C": {"Vzz_1e21_V_per_m2": -1.25, "asymmetry": 0.38}}}, "structure": {"cell": {"a": 3.446, "b": 4.352, "c": 11.843}, "sites": [["Sc", "2a", 0, 0, 0], ["Sc", "4j", 0.5, 0, 0.3126], ["Ni", "2c", 0.5, 0.5, 0], ["C", "8l", 0, 0.3329, 0.3759]], "relaxed_in": "r²SCAN", "starting_structure": "a calculated one from the Materials Project"}, "ground_state": {"method": "r²SCAN", "program": "our DFT code", "energy_above_hull_meV_per_atom": 0, "magnetic_order": "none"}, "notes_on_the_results": {"notes": ["At Ni and C, a coarser mesh of k-points may change the gradient by up to a quarter, or by 0.04 × 10²¹ V/m² where it is small."]}, "run_times": {"this_property": ["Our DFT code, r²SCAN single point with electric field gradients, 2 runs (8 atoms): 5 s (2,160 k-points) and 26 s (4,608 k-points) on 16 vCPUs."]}}